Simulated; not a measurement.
{"formula": "Li7SbO6", "space_group": "R3", "property": "Mössbauer parameters", "of": {"nucleus": "121Sb"}, "method": {"name": "r²SCAN", "program": "dft", "known_error": "In our tests its isomer shifts missed 16 measured ones by 0.5 mm/s on average, and its quadrupole couplings missed 83 measured ones of various elements, three of them Sb's, by 10% in the median."}, "notes": ["The parameters are for atoms at rest. Velocities are for the γ ray of 37.13 keV. The coupling is eQVzz, for the ground level's tabulated quadrupole moment Q of −543 mb (Stone, IAEA, INDC(NDS)-0833, 2021).", "The isomer shift is against InSb, from the density at the nucleus by a straight line that is fitted to the measured shifts of 16 sites. In our tests that line put InSb itself at +0.47 mm/s, and not at zero. How well it ranks similar crystals hasn't been tested.", "Spin–orbit coupling is left out, which can move the gradients at and beside Sb. In our tests it moved some heavy elements' by next to nothing, and Bi's in Bi₂Se₃ by over half.", "The remaining notes are on the crystal's structure and ground state.", "A real form can lie above another if it is made at high pressure or temperature. DFT can also misrank two forms, as r²SCAN puts rutile above anatase, and hcp Co above bcc.", "The gap in r²SCAN is typically 20 to 30% too narrow, by our tests."], "structure": {"cell": {"a": 5.535, "c": 14.513}, "sites": [["Li", "3a", 0, 0, 0], ["Li", "9b", 0.0058, 0.3906, 0.4609], ["Li", "9b", 0.0161, 0.7322, 0.565], ["Sb", "3a", 0, 0, 0.3475], ["O", "9b", 0.0484, 0.6738, 0.0962], ["O", "9b", 0.0573, 0.3538, 0.9325]], "relaxed_in": "r²SCAN", "starting_structure": "a calculated one from the Materials Project"}, "values": {"sites": {"Sb": {"isomer_shift_mm_per_s": 8.03, "quadrupole_coupling_mm_per_s": 0.53, "Vzz_1e21_V_per_m2": -1.21, "asymmetry": 0, "Vzz_axis": "along c"}}}, "ground_state": {"method": "r²SCAN", "program": "dft", "energy_above_hull_meV_per_atom": 23, "magnetic_order": "none"}, "notes_on_the_results": {"notes": ["By Löwdin's projections, Sb's valence shell holds 0.99 s and 1.88 p electrons, of which the p orbital along the axis of Vzz holds 0.63 electrons, and the two across it 0.63 each on average. These counts move charge from anions to cations, so they compare only between sites with like neighbours, and to about 0.03 electron. In our tests an imbalance of under 0.2 electron followed the gradient poorly. In a few test crystals an s electron was worth about −19 mm/s of shift, and a p electron +1.", "The remaining notes are on the crystal's structure and ground state.", "Another structure of this formula, one from the Materials Project in space group P1, lies 17 meV per atom below the crystal."]}, "run_times": {"this_property": ["r²SCAN single point with electric field gradients (14 atoms, 7×7×7 k-mesh): 14 s on 4 vCPUs (AMD EPYC).", "r²SCAN single point (14 atoms, 7×7×7 k-mesh): 22 s on 4 vCPUs (AMD EPYC).", "Together these used 2.4 vCPU-minutes."]}}